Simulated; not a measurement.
{"series": "On fluorinated bixbyite In₂O₃(111), with 3.4 F per nm², one In atom takes one hfac after another", "what_changes": "their number", "about": "These values are gathered from the members' own records, and the series may have further members that aren't given here. A pair of members is compared in the methods that have both. The methods disagree on it if two put it in opposite orders, each by more than any stated margin, and it's otherwise too close to tell if one is within that margin. Signs are counted likewise. A percentage is null where the mean size is within the margin. Agreement between methods doesn't show that they're right.", "quantities": [{"quantity": "the energy to take up the last ligand from its acid, in eV", "methods_and_checks": ["A model of a step in thermal atomic layer etching. Materials and reagents are varied systematically, so this pair needn't be a known or workable etch. Each value is the energy of its equation's right side less the left, so a large positive one is a very unfavourable step. What isn't in square brackets is a gas. Each gas is the one written molecule, though some would condense or form dimers, as those of Al and Ga do strongly. Plane-wave PAW DFT, with no zero-point terms. Learned potentials proposed the structures, r²SCAN+rVV10 converged them, and any other method is a single point on those. RPBE has no dispersion term, so can put a state that dispersion binds, as it does a large adsorbed molecule, far too high. This sort missed our check against the temperatures at which chlorosilanes and TiCl₄ begin to etch fluoride powders, which tests only an order. Over 17 cases, the energy of an atom's whole removal from one flat face in r²SCAN+rVV10 put 28 of 38 like pairs (74%) in the measured order, where the mark was 75% and chance gives 50%. Those cases rest on seven slabs, and no other ligand or sort of surface was tested. With two or more ligands on the atom, one search alone can miss a far lower form. "], "members": [{"member": "1", "note": "[surface] + Hhfac → [In with 1 hfac] + HF. With 1 hfac, 1 of the surface's own F has gone to a new site, and that state's energy includes this, on which the methods can differ much. hfac is hexafluoroacetylacetonate. By a learned potential, the surface with 1 hfac on its In atom and 1 F fewer is metastable by about 0.2 eV.", "r²SCAN+rVV10": -0.18, "HSE06-D3(BJ)": -0.18, "rev-vdW-DF2": 0.09, "RPBE": 1.08, "ωB97M-V": -0.23}, {"member": "2", "note": "[In with 1 hfac] + Hhfac → [In with 2 hfac] + HF. With 1 hfac, 1 of the surface's own F has gone to a new site, and that state's energy includes this, on which the methods can differ much. With 2 hfac, 2 of the surface's own F have gone to new sites, and that state's energy includes this, on which the methods can differ much. hfac is hexafluoroacetylacetonate. By a learned potential, the surface with 2 hfac on its In atom and 2 F fewer is metastable by about 1.5 eV.", "r²SCAN+rVV10": 0.4, "HSE06-D3(BJ)": 0.49, "rev-vdW-DF2": 0.72, "RPBE": 2.21, "ωB97M-V": 0.32}, {"member": "3", "note": "No reliable value was found."}], "agreement": {"margin": 0.03, "all methods but RPBE": {"on_each_member's_sign": {"agree": 1, "disagree": 1}, "on_each_pair's_order": {"agree": 1, "disagree": 0}}, "all methods": {"on_each_member's_sign": {"agree": 1, "disagree": 1}, "on_each_pair's_order": {"agree": 1, "disagree": 0}}, "HSE06-D3(BJ) against r²SCAN+rVV10": {"on_each_member's_sign": {"agree": 2, "disagree": 0}, "on_each_pair's_order": {"agree": 1, "disagree": 0}, "mean_difference": 0.045, "mean_absolute_difference_as_percent_of_the_mean_size": 15.5, "mean_absolute_difference_in_changes_between_members_as_percent_of_their_mean_size": 15.5}, "rev-vdW-DF2 against r²SCAN+rVV10": {"on_each_member's_sign": {"agree": 1, "disagree": 1}, "on_each_pair's_order": {"agree": 1, "disagree": 0}, "mean_difference": 0.295, "mean_absolute_difference_as_percent_of_the_mean_size": 101.7, "mean_absolute_difference_in_changes_between_members_as_percent_of_their_mean_size": 8.6}, "ωB97M-V against r²SCAN+rVV10": {"on_each_member's_sign": {"agree": 2, "disagree": 0}, "on_each_pair's_order": {"agree": 1, "disagree": 0}, "mean_difference": -0.065, "mean_absolute_difference_as_percent_of_the_mean_size": 22.4, "mean_absolute_difference_in_changes_between_members_as_percent_of_their_mean_size": 5.2}, "RPBE against r²SCAN+rVV10": {"on_each_member's_sign": {"agree": 1, "disagree": 1}, "on_each_pair's_order": {"agree": 1, "disagree": 0}, "mean_difference": 1.54, "mean_absolute_difference_as_percent_of_the_mean_size": 529.3, "mean_absolute_difference_in_changes_between_members_as_percent_of_their_mean_size": 94.8}}}, {"quantity": "the energy for the atom to leave with its ligands, in eV", "methods_and_checks": ["A model of a step in thermal atomic layer etching. Materials and reagents are varied systematically, so this pair needn't be a known or workable etch. Each value is the energy of its equation's right side less the left, so a large positive one is a very unfavourable step. What isn't in square brackets is a gas. Each gas is the one written molecule, though some would condense or form dimers, as those of Al and Ga do strongly. Plane-wave PAW DFT, with no zero-point terms. Learned potentials proposed the structures, r²SCAN+rVV10 converged them, and any other method is a single point on those. RPBE has no dispersion term, so can put a state that dispersion binds, as it does a large adsorbed molecule, far too high. This sort missed our check against the temperatures at which chlorosilanes and TiCl₄ begin to etch fluoride powders, which tests only an order. Over 17 cases, the energy of an atom's whole removal from one flat face in r²SCAN+rVV10 put 28 of 38 like pairs (74%) in the measured order, where the mark was 75% and chance gives 50%. Those cases rest on seven slabs, and no other ligand or sort of surface was tested. With two or more ligands on the atom, one search alone can miss a far lower form. "], "members": [{"member": "1", "note": "[In with 1 hfac] → [vacancy] + InF₂(hfac). With 1 hfac, 1 of the surface's own F has gone to a new site, and that state's energy includes this, on which the methods can differ much. By a learned potential, the surface with 1 hfac on its In atom and 1 F fewer is metastable by about 0.2 eV.", "r²SCAN+rVV10": 6.02, "HSE06-D3(BJ)": 5.56, "rev-vdW-DF2": 4.8, "RPBE": 2.31, "ωB97M-V": 6.08}, {"member": "2", "note": "[In with 2 hfac] → [vacancy] + InF(hfac)₂. With 2 hfac, 2 of the surface's own F have gone to new sites, and that state's energy includes this, on which the methods can differ much. By a learned potential, the surface with 2 hfac on its In atom and 2 F fewer is metastable by about 1.5 eV.", "r²SCAN+rVV10": 5.08, "HSE06-D3(BJ)": 4.57, "rev-vdW-DF2": 3.68, "RPBE": -0.09, "ωB97M-V": 5.23}, {"member": "3", "note": "No reliable value was found."}], "agreement": {"margin": 0.03, "all methods but RPBE": {"on_each_member's_sign": {"agree": 2, "disagree": 0}, "on_each_pair's_order": {"agree": 1, "disagree": 0}}, "all methods": {"on_each_member's_sign": {"agree": 1, "disagree": 1}, "on_each_pair's_order": {"agree": 1, "disagree": 0}}, "HSE06-D3(BJ) against r²SCAN+rVV10": {"on_each_member's_sign": {"agree": 2, "disagree": 0}, "on_each_pair's_order": {"agree": 1, "disagree": 0}, "mean_difference": -0.485, "mean_absolute_difference_as_percent_of_the_mean_size": 8.7, "mean_absolute_difference_in_changes_between_members_as_percent_of_their_mean_size": 5.3}, "rev-vdW-DF2 against r²SCAN+rVV10": {"on_each_member's_sign": {"agree": 2, "disagree": 0}, "on_each_pair's_order": {"agree": 1, "disagree": 0}, "mean_difference": -1.31, "mean_absolute_difference_as_percent_of_the_mean_size": 23.6, "mean_absolute_difference_in_changes_between_members_as_percent_of_their_mean_size": 19.1}, "ωB97M-V against r²SCAN+rVV10": {"on_each_member's_sign": {"agree": 2, "disagree": 0}, "on_each_pair's_order": {"agree": 1, "disagree": 0}, "mean_difference": 0.105, "mean_absolute_difference_as_percent_of_the_mean_size": 1.9, "mean_absolute_difference_in_changes_between_members_as_percent_of_their_mean_size": 9.6}, "RPBE against r²SCAN+rVV10": {"on_each_member's_sign": {"agree": 1, "disagree": 1}, "on_each_pair's_order": {"agree": 1, "disagree": 0}, "mean_difference": -4.44, "mean_absolute_difference_as_percent_of_the_mean_size": 80.0, "mean_absolute_difference_in_changes_between_members_as_percent_of_their_mean_size": 155.3}}}, {"quantity": "the energy of the whole removal from this site, in eV", "methods_and_checks": ["A model of a step in thermal atomic layer etching. Materials and reagents are varied systematically, so this pair needn't be a known or workable etch. Each value is the energy of its equation's right side less the left, so a large positive one is a very unfavourable step. What isn't in square brackets is a gas. Each gas is the one written molecule, though some would condense or form dimers, as those of Al and Ga do strongly. Plane-wave PAW DFT, with no zero-point terms. Learned potentials proposed the structures, r²SCAN+rVV10 converged them, and any other method is a single point on those. RPBE has no dispersion term, so can put a state that dispersion binds, as it does a large adsorbed molecule, far too high. This sort missed our check against the temperatures at which chlorosilanes and TiCl₄ begin to etch fluoride powders, which tests only an order. Over 17 cases, the energy of an atom's whole removal from one flat face in r²SCAN+rVV10 put 28 of 38 like pairs (74%) in the measured order, where the mark was 75% and chance gives 50%. Those cases rest on seven slabs, and no other ligand or sort of surface was tested. With two or more ligands on the atom, one search alone can miss a far lower form. "], "members": [{"member": "1", "note": "[surface] + Hhfac → [vacancy] + InF₂(hfac) + HF.", "r²SCAN+rVV10": 5.84, "HSE06-D3(BJ)": 5.38, "rev-vdW-DF2": 4.89, "RPBE": 3.39, "ωB97M-V": 5.86}, {"member": "2", "note": "[surface] + 2 Hhfac → [vacancy] + InF(hfac)₂ + 2 HF.", "r²SCAN+rVV10": 5.29, "HSE06-D3(BJ)": 4.88, "rev-vdW-DF2": 4.5, "RPBE": 3.2, "ωB97M-V": 5.31}, {"member": "3", "note": "[surface] + 3 Hhfac → [vacancy] + In(hfac)₃ + 3 HF.", "r²SCAN+rVV10": 4.6, "HSE06-D3(BJ)": 4.26, "rev-vdW-DF2": 3.95, "RPBE": 3.0, "ωB97M-V": 4.62}], "agreement": {"margin": 0.03, "all methods but RPBE": {"on_each_member's_sign": {"agree": 3, "disagree": 0}, "on_each_pair's_order": {"agree": 3, "disagree": 0}}, "all methods": {"on_each_member's_sign": {"agree": 3, "disagree": 0}, "on_each_pair's_order": {"agree": 3, "disagree": 0}}, "HSE06-D3(BJ) against r²SCAN+rVV10": {"on_each_member's_sign": {"agree": 3, "disagree": 0}, "on_each_pair's_order": {"agree": 3, "disagree": 0}, "mean_difference": -0.403, "mean_absolute_difference_as_percent_of_the_mean_size": 7.7, "mean_absolute_difference_in_changes_between_members_as_percent_of_their_mean_size": 9.7}, "rev-vdW-DF2 against r²SCAN+rVV10": {"on_each_member's_sign": {"agree": 3, "disagree": 0}, "on_each_pair's_order": {"agree": 3, "disagree": 0}, "mean_difference": -0.797, "mean_absolute_difference_as_percent_of_the_mean_size": 15.2, "mean_absolute_difference_in_changes_between_members_as_percent_of_their_mean_size": 24.2}, "ωB97M-V against r²SCAN+rVV10": {"on_each_member's_sign": {"agree": 3, "disagree": 0}, "on_each_pair's_order": {"agree": 3, "disagree": 0}, "mean_difference": 0.02, "mean_absolute_difference_as_percent_of_the_mean_size": 0.4, "mean_absolute_difference_in_changes_between_members_as_percent_of_their_mean_size": 0.0}, "RPBE against r²SCAN+rVV10": {"on_each_member's_sign": {"agree": 3, "disagree": 0}, "on_each_pair's_order": {"agree": 3, "disagree": 0}, "mean_difference": -2.05, "mean_absolute_difference_as_percent_of_the_mean_size": 39.0, "mean_absolute_difference_in_changes_between_members_as_percent_of_their_mean_size": 68.5}}}]}